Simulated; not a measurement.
{"formula": "Sr2Bi2Ti2OF2", "space_group": "I4/mmm", "property": "dilute substitutional solute", "of": {"solute": "Au"}, "method": {"name": "r²SCAN supercell, relaxed in a fixed cell and corrected for its strain", "program": "dft", "known_error": "In pure non-magnetic metals, plain r²SCAN missed 22 measured heats of solution by 0.13 eV on average and up to 0.5, 32 changes of volume by 0.6 Å³ and up to 3.8, with transition metals' the worst, and 18 bindings with a vacancy by 0.07 eV and up to 0.2, and all three heats at saturation were 0.3 to 0.7 eV too high; no compound was checked; no magnet was checked in this functional."}, "notes": ["The values leave out spin–orbit coupling.", "The remaining notes are on the crystal's structure and ground state.", "Without a U, r²SCAN can turn an insulating oxide or halide with moments into a metal.", "r²SCAN can give a metal moments that are too large, or that the real one lacks, and can choose the wrong order."], "caution": "Some of these results are doubtful; see the notes after them.", "structure": {"cell": {"a": 4.135, "c": 21.483}, "sites": [["Sr", "4e", 0, 0, 0.1856], ["Bi", "4e", 0, 0, 0.4022], ["Ti", "4c", 0, 0.5, 0], ["O", "2a", 0, 0, 0], ["F", "4d", 0, 0.5, 0.25]], "relaxed_in": "r²SCAN", "starting_structure": "a calculated one from the Materials Project"}, "values": {"replaces": "O", "heat_of_solution_from_its_element_eV": -0.37, "chemical_potential_of_the_replaced_atom_for_that_heat_from_its_element_eV": -5.67, "heat_of_solution_at_saturation_eV": 0.45, "change_of_volume_Å3_per_solute_atom": 33.1}, "ground_state": {"method": "r²SCAN", "program": "dft", "energy_above_hull_meV_per_atom": 0, "magnetic_order": "antiferromagnetic"}, "notes_on_the_results": {"notes": ["One atom of Au took the place of one of O or Bi or F or Sr or Ti in an antiferromagnetic supercell of 72 atoms that repeats every 11.7 Å, and the atoms were relaxed in the fixed cell. Each of nine unlike sites was calculated.", "Its heat of solution on O is −0.37 eV, counted from fcc Au (space group Fm-3m), so dissolving it gives off heat. That is for the growth of the host that favours the solute most, with a chemical potential, counted from the element at 0 K, of −5.67 eV for O, in equilibrium with solid Sr₃BiF₄ from our own calculations, solid SrTi₃Bi₄ (structure by analogy), solid Sr₄Bi₃ (structure by analogy) and solid Ti₃O from the Materials Project. The heat would be 0.28 eV on Bi, 0.28 eV on Bi, 1.83 eV on F, 1.83 eV on F, 1.99 eV on Sr, 1.99 eV on Sr, 2.03 eV on Ti and 2.09 eV on Ti, in the growth that favours each. So those differences needn't be site preferences. The Au prefers the site of O to that of Bi by 0.67 eV where the host is grown poorest in O, the site of O to that of Bi by 0.60 eV where it is poorest in Bi, the site of O to that of Bi by 0.50 eV where it is poorest in F, the site of O to that of Bi by 0.57 eV where it is poorest in Sr, and the site of O to that of Bi by 0.26 eV where it is poorest in Ti. At saturation the heat on O is 0.45 eV, with chemical potentials, counted from the elements at 0 K, of −0.50 eV for Au and −5.36 eV for O, in equilibrium with solid Sr₃BiF₄ from our own calculations, solid SrTi₃Bi₄ (structure by analogy), solid Sr₂BiF₂ (structure by analogy) and solid TiAu from the Materials Project. That heat depends on how stable solid Sr₃BiF₄, solid SrTi₃Bi₄ and solid Sr₂BiF₂ really are, for which only a predicted structure was used. The higher the heat at saturation, the less dissolves.", "With the Au on O, relaxing moves the nearest atoms: 4 Ti by 0.30 Å outwards on average. The Au ends 1.06 Å off the site, and as nearest neighbours has 4 Ti at 2.63 Å, 4 Bi at 3.08 to 3.11 Å and 1 Sr at 3.10 Å. By the cell's stress and the host's bulk modulus, each atom of Au would swell the crystal by 33.1 Å³, or 162% of a mean atom's volume. For the fixed cell's strain, 0.12 eV has been taken off its energy there. For a large misfit, larger cells changed the heats by up to 0.2 eV in our three tests, and may change them by more. The Au itself has next to no moment. The cell has a net moment of 0.95 μB.", "On Bi the Au would change the volume by −6.6 Å³, and has 4 Ti at 2.74 to 2.78 Å. On Bi it would change the volume by −6.5 Å³, and has 4 Ti at 2.74 to 2.77 Å. On F it would change the volume by +18.6 Å³, and has 4 Sr at 2.80 to 2.85 Å and 4 F at 3.02 Å. On F it would change the volume by +18.7 Å³, and has 4 Sr at 2.80 to 2.85 Å and 4 F at 3.01 to 3.04 Å. On Sr it would change the volume by +4.8 Å³, ends 1.57 Å off the site, and has 1 O at 2.69 Å, 4 Bi at 2.92 Å and 4 Ti at 3.20 to 3.23 Å. On Ti it would change the volume by +8.8 Å³, ends 1.33 Å off the site, and has 2 Bi at 2.65 Å, 2 O at 2.65 Å and 4 Ti at 3.08 to 3.11 Å.", "No site between the atoms was calculated. Each cell was relaxed again after the Au had been pushed 0.3 Å off its place, so that no symmetry could hold it. That gained no more than 0.02 eV. A lower form may still have been missed. Zero-point motion and the entropy of vibrations are left out.", "Only the neutral solute was calculated. The host's bands only touch or overlap slightly, so the real crystal may have a gap, and a charged solute may then cost less.", "The remaining notes are on the crystal's structure and ground state.", "In its magnetic order, a distortion strains the crystal by up to 0.8% and shifts atoms by up to 0.06 Å, which is averaged out in the structure that is given.", "Spin–orbit coupling takes the ground state's density of states at the Fermi level from 0.06 to 0.01 per eV per atom."]}, "run_times": {"this_property": ["Choice of a supercell: 2 s on 16 vCPUs (AMD EPYC).", "r²SCAN single point, 3 runs (18 atoms, 480 k-points, spin-polarised): 2.4 to 3.1 min each on 16 vCPUs (AMD EPYC), summing to 8.2 min.", "r²SCAN single point, 9 runs (72 atoms, 120 k-points, spin-polarised): 5.5 to 10 min each on 32 vCPUs, summing to 74 min.", "r²SCAN relaxation in a fixed cell, 27 runs (72 atoms, 18 k-points, spin-polarised): from 2.3 min (5 steps) to 8.7 min (11 steps) on 16 vCPUs (AMD EPYC), summing to 2.2 h.", "Together these used 77 vCPU-hours.", "Its runs, timed or not, include those on the perfect crystal, but not any shared ones behind its elements' energies and its competing phases."]}}